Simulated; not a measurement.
{"formula": "Sc10Ge3Bi3", "space_group": "P-62m", "property": "electric field gradients and quadrupole couplings", "method": {"name": "r²SCAN", "program": "dft", "known_error": "In our tests on 74 crystals, none a known magnet or with a U, 83 quadrupole couplings lay typically 10% from the measured ones, but small ones can be far off, and in four salts with nearly degenerate d orbitals Fe's Mössbauer splittings were mostly 1.6 to 3 times too large."}, "notes": ["The gradients are for atoms at rest. Vzz is the tensor's principal value of largest size. A coupling is the size of eQVzz/h, for the isotope's tabulated quadrupole moment Q (Stone, IAEA, INDC(NDS)-0833, 2021, and for Bi arXiv:2503.19488). A site's number counts its element's sites in the structure's order. The gradients are calculated with harder PAW data than usual, which can change the gradients at elements other than Bi by about a tenth.", "Spin–orbit coupling is left out, which can move the gradients at and beside Bi. In our tests it moved some heavy elements' by next to nothing, and Bi's in Bi₂Se₃ by over half."], "caution": "Some of these results are doubtful; see the notes after them.", "structure": {"cell": {"a": 8.292, "c": 5.963}, "sites": [["Sc", "3f", 0.2425, 0, 0], ["Sc", "3g", 0.7614, 0, 0.5], ["Sc", "4h", "1/3", "2/3", 0.2354], ["Ge", "3f", 0.6157, 0, 0], ["Bi", "3g", 0.3954, 0, 0.5]], "relaxed_in": "r²SCAN", "starting_structure": "a calculated one from the Alexandria database"}, "values": {"sites": {"Sc1": {"Vzz_1e21_V_per_m2": -3.3, "asymmetry": 0.68, "isotope": "45Sc", "quadrupole_coupling_size_MHz": 17.6, "highest_NQR_line_MHz": 3.58}, "Sc2": {"Vzz_1e21_V_per_m2": 1.3, "asymmetry": 1.0, "isotope": "45Sc", "quadrupole_coupling_size_MHz": 6.89, "highest_NQR_line_MHz": 1.32}, "Sc3": {"Vzz_1e21_V_per_m2": 0.06, "asymmetry": 0.65, "isotope": "45Sc", "quadrupole_coupling_size_MHz": 0.293, "highest_NQR_line_MHz": 0.06}, "Ge": {"Vzz_1e21_V_per_m2": 6.98, "asymmetry": 0.41, "isotope": "73Ge", "quadrupole_coupling_size_MHz": 33.1, "highest_NQR_line_MHz": 5.43}, "Bi": {"Vzz_1e21_V_per_m2": 25.8, "asymmetry": 0.06, "Vzz_axis": "along c", "isotope": "209Bi", "quadrupole_coupling_size_MHz": 263, "highest_NQR_line_MHz": 43.8}}}, "ground_state": {"method": "r²SCAN", "program": "dft", "energy_above_hull_meV_per_atom": 55, "magnetic_order": "antiferromagnetic", "kind_of_order_is_decided_in_this_method": false}, "notes_on_the_results": {"notes": ["By Löwdin's projections, Bi's p orbital along the axis of Vzz holds 1.27 electrons, and the two across it 1.35 each on average. These counts move charge from anions to cations, so they compare only between sites with like neighbours, and to about 0.03 electron. In our tests an imbalance of under 0.2 electron followed the gradient poorly.", "At Sc1, Sc2, Sc3 and Ge, a coarser mesh of k-points may change the gradient by up to a quarter, or by 0.04 × 10²¹ V/m² where it is small.", "The gradients are those of the magnetic state, whose order, uneven filling of the orbitals or slight distortion can give a site a gradient or an asymmetry that the structure's symmetry forbids. Where it makes a site's atoms differ, the largest is given. Vzz runs from −1.29 to +1.30 at Sc2. An NQR line leaves out the hyperfine field of that order, which would split it.", "Where the asymmetry is near 1, Vzz's sign and axis say little.", "The remaining notes are on the crystal's structure and ground state.", "The magnetic order is undecided, since the lowest states are too close to rank with confidence. DFT often gives a metal weak moments that the real one lacks, so this one's may not be real."]}, "run_times": {"this_property": ["r²SCAN single point with electric field gradients, 2 runs (32 atoms, spin-polarised, 800 eV cutoff): 7.2 min (105 k-points) and 13 min (140 k-points) on 16 vCPUs.", "r²SCAN single point (32 atoms, 162 k-points, spin-polarised): 2.7 min on 16 vCPUs (AMD EPYC).", "Together these used 6.1 vCPU-hours."]}}